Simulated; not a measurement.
{"formula": "La6GeP4", "space_group": "Cmcm", "property": "Bader charges", "method": {"name": "r²SCAN+rVV10, with Bader's analysis of the density", "program": "our DFT code", "known_error": "In our tests on over 100 crystals, our DFT code's and VASP's mean charges of an element differed by 0.01 e in the median, and by about 0.3 e at most, in perchlorates, where our DFT code's match a calculation with all the electrons."}, "notes": ["Sites are numbered by element in the order of the structure's list, and are given only where an element's atoms differ by 0.05 e or more.", "A Bader charge is not an oxidation state: in a salt it's usually smaller, and in an alloy it also counts how the atoms share the space.", "Our own script averages the atoms' charges, and gives any maximum of the density on a bond between two like atoms of a non-metal or metalloid to those atoms.", "Electrons between the atoms, as in an electride, count as an atom's unless the density has a maximum there.", "The remaining notes are on the crystal's structure and ground state.", "r²SCAN+rVV10 can give a metal moments that are too large, or that the real one lacks, and can choose the wrong order."], "caution": "The crystal's structure or ground state is in some doubt; see the notes after the results.", "structure": {"cell": {"a": 4.272, "b": 13.966, "c": 21.511}, "sites": [["La", "4a", 0, 0, 0], ["La", "4c", 0, 0.1804, 0.25], ["La", "8f", 0, 0.2751, 0.5826], ["La", "8f", 0, 0.4531, 0.1641], ["Ge", "4c", 0, 0.8377, 0.25], ["P", "8f", 0, 0.0897, 0.1271], ["P", "8f", 0, 0.3623, 0.043]], "relaxed_in": "r²SCAN+rVV10", "starting_structure": "a calculated one from the Alexandria database"}, "values": {"mean_charges_e": {"La": 1.52, "Ge": -1.95, "P": -1.79}, "charges_of_unlike_sites_e": {"La1": 1.65, "La2": 1.35, "La3": 1.63, "La4": 1.44}, "mean_basin_volumes_Å3": {"La": 25.0, "Ge": 40.9, "P": 32.5}}, "ground_state": {"method": "r²SCAN+rVV10", "program": "our DFT code", "energy_above_hull_meV_per_atom": 4, "magnetic_order": "ferromagnetic", "kind_of_order_is_decided_in_this_method": false}, "notes_on_the_results": {"notes": ["The remaining notes are on the crystal's structure and ground state.", "The magnetic order is undecided, since a rougher run with opposed spins, which are slight within the atomic spheres, ended near or below parallel spins and wasn't followed up."]}, "run_times": {"this_property": ["Our DFT code, r²SCAN+rVV10 single point with Bader charges (22 atoms, 160 k-points, spin-polarised): 2.6 min on 16 vCPUs (AMD EPYC)."]}}